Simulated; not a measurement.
{"formula": "YSc3In4", "space_group": "Pmma", "property": "relaxed structure and formation energy", "method": {"name": "r²SCAN", "program": "dft", "known_error": "On alloys and other crystals with few anions or none in our tests, it missed measured formation enthalpies by 0.05 eV per atom and volumes by 1.5% on average. Its competing phases and elements may have used any of our builds. Put on one zero, their energies agreed within 0.13 meV per atom in nine of ten, but about one magnetic run in fifty ended in another state."}, "notes": ["A learned potential took the relaxation's first steps, and DFT finished it. No distortion of lower symmetry was looked for, except any that an order of spins or orbitals brings, so the crystal may be unstable against one.", "The hull is built from a list of measured and predicted phases of these elements, in the same method. Most of those were relaxed by a learned potential and then loosely by DFT, which in a few left the potential's cell as it was.", "In our tests the cohesive energies of 22 transition metals missed by 0.4 eV per atom on average, and a compound carries its elements' errors in proportion.", "The states at the Fermi level are averaged over about 0.1 eV.", "A label such as Sc1 counts that element's sites, in the structure's order.", "The formation energy is relative to hcp Y (ferromagnetic in r²SCAN, unlike the real metal; the moments lower that metal by about 40 meV per Y atom), hcp Sc (ferromagnetic in r²SCAN, unlike the real metal; the moments lower that metal by about 40 meV per Sc atom) and tetragonal In.", "Our list of phases has no other structure of this formula, so none was compared."], "caution": "Some of these results are doubtful; see the notes after them.", "values": {"formation_energy_eV_per_atom": -0.538, "energy_above_hull_meV_per_atom": 33, "cohesive_energy_eV_per_atom": 3.76, "band_gap_eV": 0.0, "states_at_fermi_level_per_eV_per_atom": 0.41, "unenhanced_sommerfeld_coefficient_mJ_per_K2_per_mol_of_atoms": 0.96, "density_g_per_cm3": 6.08, "volume_Å3_per_atom": 23.33, "magnetic_order": "antiferromagnetic", "kind_of_order_is_decided_in_this_method": false, "net_moment_μB_per_formula_unit": 0.0, "dimensions_of_bonding": 3, "is_polar": false, "nearest_neighbours_Å": {"Sc–In": 3.12, "Y–In": 3.2}, "neighbours": {"Y": "8 In (4 at 3.20 and 4 at 3.21 Å) and 4 Sc (2 at 3.29 and 2 at 3.39 Å) [cuboctahedron]", "Sc1": "8 In (4 at 3.12 and 4 at 3.14 Å), 2 Y at 3.29 Å and 2 Sc at 3.32 Å [cuboctahedron]", "Sc2": "8 In (2 at 3.12, 4 at 3.17 and 2 at 3.30 Å), 2 Sc at 3.30 Å and 2 Y at 3.39 Å [anticuboctahedron]", "Sc3": "8 In (6 at 3.13 and 2 at 3.14 Å) and 4 Sc (2 at 3.30 and 2 at 3.32 Å) [anticuboctahedron]", "In1": "6 Sc (2 at 3.13, 2 at 3.14 and 2 at 3.17 Å), 4 In (1 at 3.17, 2 at 3.32 and 1 at 3.42 Å) and 2 Y at 3.21 Å [cuboctahedron]", "In2": "6 Sc at 3.12 to 3.30 Å, 4 In (1 at 3.16, 2 at 3.32 and 1 at 3.43 Å) and 2 Y at 3.20 Å [anticuboctahedron]"}, "lowest_mixture_of_other_formulas": [{"formula": "ScIn", "space_group": "P4/mmm", "share_of_atoms": 0.536, "formation_energy_eV_per_atom": -0.556, "structure_is_from": "the Materials Project"}, {"formula": "Y2Sc3In4", "space_group": "Pnma", "share_of_atoms": 0.321, "formation_energy_eV_per_atom": -0.575, "structure_is_by_analogy": true}, {"formula": "Y3In5", "space_group": "Pnma", "share_of_atoms": 0.143, "formation_energy_eV_per_atom": -0.621, "structure_is_from": "the Materials Project"}], "energy_above_that_mixture_meV_per_atom": 33}, "structure": {"cell": {"a": 10.449, "b": 6.59, "c": 5.421}, "sites": [["Y", "2a", 0, 0, 0], ["Sc", "2b", 0, 0.5, 0], ["Sc", "2e", 0.25, 0, 0.3977], ["Sc", "2f", 0.25, 0.5, 0.377], ["In", "4h", 0, 0.2599, 0.5], ["In", "4k", 0.25, 0.2605, 0.8776]], "relaxed_in": "r²SCAN", "before_relaxation": {"source": "a calculated one from the Alexandria database", "space_group": "Pmma", "cell": {"a": 10.363, "b": 6.781, "c": 5.361}, "sites": [["Y", "2a", 0, 0, 0], ["Sc", "2b", 0, 0.5, 0], ["Sc", "2e", 0.25, 0, 0.4058], ["Sc", "2f", 0.25, 0.5, 0.3848], ["In", "4h", 0, 0.2604, 0.5], ["In", "4k", 0.25, 0.2601, 0.8873]]}}, "notes_on_the_results": {"notes": ["The magnetic order is undecided, since the lowest states are too close to rank with confidence. DFT often gives a metal weak moments that the real one lacks, so this one's may not be real."]}, "run_times": {"relaxation_and_ground_state": ["The learned potential PET-MAD, first guess at the structure, which DFT may not use (16 atoms): 15 s on 4 vCPUs (Intel Xeon).", "r²SCAN single point, 2 runs (16 atoms): 13 s (96 k-points, light settings) and 28 s (36 k-points, spin-polarised) on 4 vCPUs (AMD EPYC).", "r²SCAN single point, 60 runs (spin-polarised): from 14 s (16 atoms, 96 k-points, light settings) to 94 s (32 atoms, 48 k-points, light settings) on 16 vCPUs (AMD EPYC), summing to 33 min.", "r²SCAN relaxation, 5 runs (spin-polarised): from 45 s (16 atoms, 108 k-points, 6 steps) to 1.8 min (16 atoms, 256 k-points, 4 steps) on 16 vCPUs (AMD EPYC), summing to 6.0 min.", "r²SCAN single point with band energies (32 atoms, 128 k-points, bands at 93 k-points, spin-polarised): 2.0 min on 16 vCPUs (AMD EPYC).", "Together these used 11 vCPU-hours."]}}